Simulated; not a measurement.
{"formula": "La2Ni3Zn", "space_group": "Fmmm", "property": "orbital make-up of the electronic states", "method": {"name": "r²SCAN, with Löwdin's projections of the states", "program": "our DFT code", "known_error": "In our tests on 61 crystals, our DFT code and VASP agreed within 0.05 eV on a centre and 1 point on a share nine times in ten, but another choice of orbitals often changes a share by 10 to 60% of itself, and typically moves a centre by 0.1 eV, or by 0.3 for an early metal's d and 0.7 for a metal's p."}, "notes": ["Our DFT code projects the states on free atoms' orbitals, made orthogonal by Löwdin's method, and our own script averages over energy, so counts and shares are approximate.", "A shell's centre is the mean energy of the middle 80% of its filled states, over all its element's atoms, and its marks are the means around their 10% and 90% points. Its count includes its share of the bonds, so a formally empty shell has one too.", "In our tests against measurement (in arXiv:1505.05245 and arXiv:2007.11150), r²SCAN put the d states of Zn and Cd 1.6 to 3.2 eV too high.", "Energies are from the Fermi level, and states are counted down to −12 eV, or −17 for La 5d and Zn 3d. A shell may have gaps between its marks, so its centre is a mean and needn't be a level. Weight in a distant band can pull a mark far out, and the centre too.", "Densities of states are of both spins, and are converged to about 5%, except beside narrow peaks and in dips. Those at the Fermi level are averaged over about 0.1 eV, so beside a steep edge they take in its tail.", "The rest of the states lies in shells that aren't named, such as most elements' outer s, or in no orbital, as between the atoms. Most metals' empty p shells aren't projected on, so their neighbours' counts and shares take in part of that weight.", "The d shell of La is wide enough to take in part of the neighbours' states, so its weight in the filled states and at the Fermi level can be too high.", "The f shell of La is empty in the free atom, so its count is mixed in from other states, and its weight in the filled states and at the Fermi level depends much on the projection."], "caution": "The crystal's structure or ground state is in some doubt; see the notes after the results.", "structure": {"cell": {"a": 8.043, "b": 8.304, "c": 14.357}, "sites": [["La", "8f", 0.25, 0.25, 0.25], ["La", "8g", 0.2454, 0, 0], ["Ni", "8i", 0, 0, 0.1648], ["Ni", "16m", 0, 0.2465, 0.0821], ["Zn", "8i", 0, 0, 0.3341]], "relaxed_in": "r²SCAN", "starting_structure": "a calculated one from the Alexandria database"}, "values": {"filled_shells": {"La 5d": {"electrons_per_atom": 2.4, "centre_eV": -2.28, "lower_mark_eV": -4.7, "upper_mark_eV": -0.4}, "La 4f": {"electrons_per_atom": 0.2, "centre_eV": -1.64, "lower_mark_eV": -3.3, "upper_mark_eV": -0.4}, "Ni 3d": {"electrons_per_atom": 8.9, "centre_eV": -1.74, "lower_mark_eV": -2.6, "upper_mark_eV": -0.8}, "Zn 3d": {"electrons_per_atom": 9.9, "centre_eV": -7.5, "lower_mark_eV": -7.6, "upper_mark_eV": -7.5}}, "states_at_the_fermi_level_per_eV_per_atom": 0.95, "mean_states_per_eV_per_atom_in_ranges_from_the_fermi_level": {"−1.5 to 0 eV": 1.47, "−0.3 to 0 eV": 0.85, "0 to 0.3 eV": 0.81, "0 to 1.5 eV": 1.0}, "shares_at_the_fermi_level_percent": {"Ni 3d": 40, "La 5d": 36, "La 4f": 3, "the rest": 21}, "states_at_the_fermi_level_per_eV_per_atom_of_its_element": {"La 5d": 1.02, "La 4f": 0.09, "Ni 3d": 0.76, "Zn 3d": 0.017}}, "ground_state": {"method": "r²SCAN", "program": "our DFT code", "energy_above_hull_meV_per_atom": 49, "magnetic_order": "none", "kind_of_order_is_decided_in_this_method": false}, "notes_on_the_results": {"notes": ["Within 1.5 eV of the Fermi level the density of states, per eV and atom and averaged over about 0.1 eV, is highest (2.78) at −1.35 eV. It stays above half of that from −2.73 to −1.02 eV, which reaches beyond those 1.5 eV. Within 1.5 eV of the Fermi level it is lowest (0.47) at −0.35 eV.", "The remaining notes are on the crystal's structure and ground state.", "The magnetic order is undecided, since the lowest states are too close to rank with confidence."]}, "run_times": {"this_property": ["Our DFT code, r²SCAN single point with density of states (12 atoms, 7×7×7 k-mesh, 12×12×12 k-mesh for the density of states): 57 s on 16 vCPUs (AMD EPYC)."]}}